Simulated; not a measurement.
{"fragment": "C2H4", "formula": "C2H4", "covered_by": "O*, 16 in the cell, or 10.9 a nm²", "face": "θ-CuAl₂(001)", "about": "Part of a network of reactions for the thermal atomic layer deposition of CuAl2 on itself. The slab was cut from the crystal at rev-vdW-DF2's lattice (a = 6.044, c = 4.870 Å), and is 7.1 Å thick, with its lowest 55% of atoms held and Al outermost. In rev-vdW-DF2 it had the lowest surface energy of 29 endings of 9 low-index faces that aren't polar, each in its smallest cell, at chemical potentials midway between those of the film's equilibria with its two neighbouring solids. In rev-vdW-DF2's tests of this slab with Cl, CO and an adatom, a finer k-mesh than the energies' moved an energy of adsorption by up to 0.07 eV (5.8%), a wider cell (where the site was the same) by 0.02 eV (1.8%), and more held layers by 0.10 eV (8.0%), where the percentages are of those energies' mean size. The film is taken to be this form of the crystal, though it may grow in another, or be amorphous.", "method": "Plane-wave PAW DFT in our DFT code. rev-vdW-DF2 made the structures and vibrations, from starts that learned potentials proposed, and r²SCAN+rVV10, optB88-vdW and RPBE are single points on those structures. optB88-vdW is close kin to rev-vdW-DF2, so their agreement shows little. RPBE has no dispersion, so it binds large fragments too weakly, to the slab and to each other. A star marks what is adsorbed. Energies are electronic, with no zero-point energy unless they say so. PET-MAD ran with D3 dispersion. The slab is Al64Cu24, with its lowest 48 atoms held, in a cell of 1.46 nm² by 22.5 Å, with a dipole correction. Its k-mesh is 3×3 for structures and 3×3 for energies, which are extrapolated from a Gaussian smearing of 0.2 eV. Each energy had a search for lower electronic states. rev-vdW-DF2's also tested for a magnet, and the other methods have spin only where it found one. In a bond or a structure the slab's atoms are marked (s) and the layer's (l), and z is from the slab's highest atom under the layer alone. Atoms count as bonded within 1.22 times the sum of their covalent radii plus 0.1 Å, and hollows of different stacking aren't told apart. Wavenumbers are with the slab held still, so by the reduced mass the stretch of a bond to one of its atoms is too low, by up to about half where that atom is much the lighter. The layer is held still too, so the stretch of a heavy atom's bond to one of its light atoms can be several times too low. The layer's copies are spectators, and whatever the equation names is added to them. Every structure has that same count, which stay whole on the slab but are arranged anew, and its energy is taken against the layer alone, as its own search arranged it, which needn't be the lowest way. What is added can squeeze the spectators into the rest of a small cell, which can cost more than on a wide face at this coverage. Only a metal atom that is added, bare or in a complex, may bond to spectators, and not if one of its ligands is their like. Any other bond to one counts as another species, and so as another step. Whether such a layer would form, or last at a process's temperature, isn't tested here.", "the_layer_alone_in_rev-vdW-DF2": {"copies_by_their_bonds": {"O to 3 Al": 11, "O to 2 Al": 4, "O to 2 Al and 1 Cu": 1}, "it_rebuilds_the_face": "It moves atoms of the slab by up to about 1.8 Å."}, "known_errors": ["Against 9 binding energies of H, O and small molecules on Ru, Rh and Ir, derived from measurements, the mean absolute error was 0.33 eV (29% of the mean size) in rev-vdW-DF2, 0.49 (43%) in r²SCAN+rVV10, 0.33 (29%) in optB88-vdW and 0.29 (25%) in RPBE. In rev-vdW-DF2, all of them were too strong. RPBE's error is mostly that of NH₃ and two alkanes, which it binds too weakly or not at all. In rev-vdW-DF2, 7 differences between them of over 0.2 eV (0.61 on average) were 25% off, and 100% had the right sign. So rev-vdW-DF2 missed our pass mark (0.2 eV and 25%, with differences under 50% off and 85% right in sign). Trends between faces are barely tested. No measured case had a halogen, a precursor or a large ligand, or was on Mo or a compound.", "That check is of clean faces. Among spectators only two values were checked, water's binding among O on Ru and CO's barrier to burning among O on Rh (with 0.44 of a layer, against the measured 0.5), and the mean absolute error was 0.18 eV (20% of the mean size) in rev-vdW-DF2, 0.33 (37%) in r²SCAN+rVV10, 0.18 (21%) in optB88-vdW and 0.27 (30%) in RPBE. These are too few for a pass.", "A lower arrangement may exist. A fragment that is no step's reactant has seldom had such a start.", "Of 161 random states and tops on covered faces, a search twice as long from another seed found one lower by over 0.1 eV for 29 (18%), by 1.12 eV at most, and only a higher one for 25. It found one for 1 of the 2 that had none.", "In 14 random cases with no spin in the narrower cells, VASP's r²SCAN+rVV10 gave the saddles' heights over their two ends within 0.008 eV of this program's on average (1.0% of their mean size), and 0.04 eV at worst."], "search": "The learned potential PET-MAD relaxed 64 starts, and then 48 changes to the lowest. Some were set aside, as two spectators came within bonding distance (1 start). Another learned potential relaxed the lowest again. DFT relaxed 4 of the proposed structures.", "reaction": "C2H4(g) → C2H4*", "its_energy_eV": {"covered": {"rev-vdW-DF2": -0.8, "r²SCAN+rVV10": -1.41, "optB88-vdW": -0.87, "RPBE": 0.31, "range": "1.72 eV, 203% of their mean size (0.61 eV without RPBE)", "signs": "differ, but only by RPBE's"}, "clean": {"rev-vdW-DF2": -1.19, "r²SCAN+rVV10": -1.44, "optB88-vdW": -1.24, "RPBE": -0.69}}, "rise_from_the_clean_face_eV": {"rev-vdW-DF2": 0.39, "r²SCAN+rVV10": 0.02, "optB88-vdW": 0.36, "RPBE": 1.0, "range": "0.98 eV, 221% of their mean size (0.37 eV without RPBE)", "signs": "too near zero to tell"}, "in_rev-vdW-DF2": {"bonded": "C to 1 Al; C to 2 Al", "bonded_on_the_clean_face": "C to 1 Al (×2)", "bonds_to_the_slab_Å": {"C1–Al(s)": [1.98], "C4–Al(s)": [2.13, 2.32]}, "own_bonds_Å": {"C1–H2": 1.11, "C1–H3": 1.11, "C1–C4": 1.53, "C4–H5": 1.12, "C4–H6": 1.11}, "bader_charge_e": -1.5, "bader_charges_e": {"C1": -0.62, "H2": -0.04, "H3": -0.0, "C4": -0.83, "H5": -0.04, "H6": 0.03}, "work_function_eV": {"the_layer_alone": 4.5, "with_it": 4.17}, "to_the_nearest_spectators_Å": ["H6–O(l) 2.47", "H5–O(l) 2.51", "H2–O(l) 3.05"], "structure_Å": "C1 0.00 0.00 0.72; H2 -0.76 -0.80 0.63; H3 0.34 -0.03 1.77; C4 -0.63 1.35 0.39; H5 0.06 2.16 0.74; H6 -1.48 1.60 1.06; Al(s) 1.47 -0.52 -0.50; Al(s) -2.05 1.63 -1.17; Al(s) 0.64 2.44 -1.23; O(l) -3.28 2.70 -0.24; O(l) 1.35 3.96 -0.45; O(l) -1.42 -3.75 0.19"}, "notes_on_the_results": {"doubts": ["C2H4*, with the layer, moves an atom of the slab by about 2.1 Å, so it doesn't simply lie on the face as that was cut."]}, "run_times": ["a search for a fragment's layers with the learned potential PET-MAD (120 atoms): 2,505 s on 16 vCPUs (AMD EPYC).", "anneals by molecular dynamics, and relaxations with a learned potential, and not DFT (104 atoms): 102 s on one shared H100.", "relaxations with a learned potential, and not DFT, 2 runs (104 to 110 atoms): 1 s each on one shared H100.", "rev-vdW-DF2 relaxation of a slab in our DFT code, 9 runs (104 to 110 atoms): 109 to 427 s each on 16 vCPUs (AMD EPYC, Intel Xeon).", "rev-vdW-DF2 single point on a slab in our DFT code, with a search for lower electronic states, 3 runs (104 to 110 atoms): 130 to 234 s each on 16 vCPUs (AMD EPYC, Intel Xeon).", "a search for a fragment's poses with the learned potential PET-MAD (94 atoms): 179 s on 16 vCPUs (AMD EPYC).", "a search for a fragment's poses among spectators with the learned potential PET-MAD (110 atoms): 864 s on 16 vCPUs (Intel Xeon).", "r²SCAN+rVV10 single point on a slab in our DFT code, with a search for lower electronic states, 2 runs (104 to 110 atoms): 146 to 423 s each on 16 vCPUs (AMD EPYC, Intel Xeon).", "optB88-vdW single point on a slab in our DFT code, with a search for lower electronic states, 2 runs (104 to 110 atoms): 37 to 49 s each on 16 vCPUs (AMD EPYC).", "RPBE single point on a slab in our DFT code, with a search for lower electronic states, 2 runs (104 to 110 atoms): 32 to 122 s each on 16 vCPUs (AMD EPYC, Intel Xeon).", "rev-vdW-DF2 force constants of an adsorbate by finite differences in our DFT code (110 atoms): 871 s on 16 vCPUs (AMD EPYC)."]}